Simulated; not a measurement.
{"formula": "Ca2Rh4PdAs3", "space_group": "P-4m2", "property": "Bader charges", "method": {"name": "r²SCAN, with Bader's analysis of the density", "program": "our DFT code", "known_error": "In our tests on over 100 crystals, our DFT code's and VASP's mean charges of an element differed by 0.01 e in the median, and by about 0.3 e at most, in perchlorates, where our DFT code's match a calculation with all the electrons."}, "notes": ["Sites are numbered by element in the order of the structure's list, and are given only where an element's atoms differ by 0.05 e or more.", "A Bader charge is not an oxidation state: in a salt it's usually smaller, and in an alloy it also counts how the atoms share the space.", "Our own script averages the atoms' charges, and gives any maximum of the density on a bond between two like atoms of a non-metal or metalloid to those atoms.", "Electrons between the atoms, as in an electride, count as an atom's unless the density has a maximum there."], "structure": {"cell": {"a": 4.155, "c": 10.306}, "sites": [["Ca", "2g", 0, 0.5, 0.2576], ["Rh", "1a", 0, 0, 0], ["Rh", "1b", 0.5, 0.5, 0], ["Rh", "2g", 0, 0.5, 0.6419], ["Pd", "1c", 0.5, 0.5, 0.5], ["As", "1d", 0, 0, 0.5], ["As", "2g", 0, 0.5, 0.8681]], "relaxed_in": "r²SCAN", "starting_structure": "a calculated one from the Alexandria database"}, "values": {"mean_charges_e": {"Ca": 1.43, "Rh": -0.45, "Pd": -0.31, "As": -0.25}, "charges_of_unlike_sites_e": {"Rh1": -0.34, "Rh2": -0.33, "Rh3": -0.57}, "mean_basin_volumes_Å3": {"Ca": 13.2, "Rh": 19.4, "Pd": 18.0, "As": 18.7}}, "ground_state": {"method": "r²SCAN", "program": "our DFT code", "energy_above_hull_meV_per_atom": 90, "magnetic_order": "none"}, "run_times": {"this_property": ["Our DFT code, r²SCAN single point with Bader charges (10 atoms, 486 k-points): 96 s on 4 vCPUs (Intel Xeon)."]}}